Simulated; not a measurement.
{"formula": "Cu2UO2(PO4)2", "space_group": "C2/m", "property": "effective masses", "method": {"name": "r²SCAN without spin–orbit coupling or phonons, as the bare bands' conductivity masses, averaged over each edge's carriers at 300 K", "program": "The DFT code and BoltzTraP2 26.3.1"}, "notes": ["A carrier's mass is the harmonic mean over directions.", "The distance to the next band is the least at one k-point, among the states within 0.1 eV of the edge.", "The moments are held in their order, which a real crystal may have lost at 300 K. Another order, even of nearly the same energy, can halve or double a heavy mass.", "Values are capped at 50 mₑ. A heavier mass is only rough, and the interpolation's noise can make it far too light.", "In reality an actinide's 5f bands are much changed by spin–orbit coupling and by correlation, which are left out, so the figures for any edge that is made of them are only a rough guide.", "The remaining notes are on the crystal's structure and ground state.", "r²SCAN can choose the wrong magnetic order, or give one to a crystal that really has none."], "caution": "Some of these results are doubtful; see the notes after them.", "values": {"electron_mass_mₑ": 8.3, "electron_masses_by_direction_mₑ": {"along b": 3.6, "at 2° from c": 13, "at 2° from the normal to the bc plane": "over 50"}, "electron_density_of_states_mass_mₑ": 12, "effective_density_of_conduction_states_at_300_K_per_cm3": 1.1e+21, "distance_to_the_next_conduction_band_of_its_spin_eV": 0.0, "hole_mass_mₑ": 7.4, "hole_masses_by_direction_mₑ": {"at 8° from c": 5.2, "along b": 6.9, "at 8° from the normal to the bc plane": 15}, "hole_density_of_states_mass_mₑ": 8.7, "effective_density_of_valence_states_at_300_K_per_cm3": 6.5e+20, "distance_to_the_next_valence_band_of_its_spin_eV": 0.0}, "structure": {"cell": {"a": 14.124, "b": 5.775, "c": 5.036, "beta": 107.42}, "sites": [["Cu", "4e", 0.25, 0.25, 0], ["U", "2c", 0, 0, 0.5], ["P", "4i", 0.3502, 0, 0.5822], ["O", "4i", 0.0928, 0, 0.8365], ["O", "4i", 0.2796, 0, 0.276], ["O", "4i", 0.284, 0, 0.7806], ["O", "8j", 0.0878, 0.2815, 0.3671]], "relaxed_in": "r²SCAN", "starting_structure": "a calculated one from the Materials Project"}, "ground_state": {"method": "r²SCAN", "program": "dft", "energy_above_hull_meV_per_atom": 0, "magnetic_order": "antiferromagnetic"}, "notes_on_the_results": {"notes": ["Electrons: 3.56 mₑ along b, 13.3 at 2° from c and 190 at 2° from the normal to the bc plane, with a harmonic mean of 8.31. Their density-of-states mass, with all bands and valleys, is 12.2 mₑ. At the edge's own wavevector, the next band of its spin lies 0.02 eV higher. Among the states within 0.1 eV of the edge, that vertical distance falls to zero.", "The gap of these bands, 1.76 eV, is well under HSE06's, 4.04, but HSE06 can overstate the gaps of such compounds, so either may be the nearer.", "The magnetic cell is twice as large as the crystal's primitive cell. That folds the bands, so the next band can be the same one, brought from another wavevector.", "The remaining notes are on the crystal's structure and ground state.", "Without a U, the gap in r²SCAN of a compound with moments on an open d shell can be several times too narrow."], "on_the_method": {"known_error": "We have no test on magnets or on bands as narrow as its electrons' and holes', whose masses depend strongly on the functional, and whose real carriers often hop as small polarons."}}, "run_times": {"this_property": ["r²SCAN single point with band energies, 6 runs (30 atoms, 120 k-points, spin-polarised): from 58 s (bands at 1 k-point) to 2.5 min (bands at 320 k-points) on 16 vCPUs (AMD EPYC), summing to 10 min.", "BoltzTraP2, band interpolation and Boltzmann transport (30 atoms, 20 bands, 368 irreducible k-points): 7 s on 4 vCPUs (AMD EPYC).", "Together these used 2.8 vCPU-hours."]}}